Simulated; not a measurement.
{"formula": "TaFe6P4", "space_group": "P-6m2", "property": "altermagnetism and spin splitting", "method": {"name": "r²SCAN", "program": "dft", "known_error": "Its classing of a given order agreed with a second analysis for all 137 antiferromagnets in our tests, so it is as sure as the calculated order and structure."}, "notes": ["The values leave out spin–orbit coupling.", "The remaining notes are on the crystal's structure and ground state.", "r²SCAN puts the magnetic metals Cr, Fe and Co too low in energy beside many of their compounds, so one that has been made can seem unstable, most of all where that element is among its competing phases.", "r²SCAN can give a metal moments that are too large, or that the real one lacks, and can choose the wrong order."], "caution": "The crystal's structure or ground state is in some doubt; see the notes after the results.", "structure": {"cell": {"a": 6.519, "c": 3.478}, "sites": [["Ta", "1a", 0, 0, 0], ["Fe", "3j", 0.5397, 0.4603, 0], ["Fe", "3k", 0.1994, 0.8006, 0.5], ["P", "1c", "1/3", "2/3", 0], ["P", "3k", 0.8189, 0.1811, 0.5]], "relaxed_in": "r²SCAN", "starting_structure": "a guess, made by putting other elements into another crystal's structure, and relaxing or resizing it with learned potentials"}, "values": {"is_altermagnet": false, "largest_spin_moment_within_a_sphere_μB": 2.06}, "ground_state": {"method": "r²SCAN", "program": "dft", "energy_above_hull_meV_per_atom": 88, "magnetic_order": "antiferromagnetic"}, "notes_on_the_results": {"notes": ["In the calculated order, spins are parallel out to 2.62 Å, and opposed in half of the Fe1–Fe2 pairs at 2.69 Å and in all of the Fe1–Fe1 pairs at 3.48 Å. An element's sites are numbered as they come in the structure. The real crystal's pattern can be another.", "It isn't an altermagnet, since a translation takes one spin's atoms to the other's, which makes the two spins' bands the same at every k-point. None of the orders that were searched is one.", "The remaining notes are on the crystal's structure and ground state.", "In its magnetic order, a distortion shifts atoms by up to 0.06 Å, which is averaged out in the structure that is given."]}}